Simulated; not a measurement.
{"formula": "Sr3Al2P4", "space_group": "C2/c", "property": "band gap under pressure", "method": {"name": "r²SCAN, from cells of slightly less and more volume with the shape and atoms relaxed, at 0 K", "program": "dft", "known_error": "In our tests of r²SCAN on nine mostly stiff crystals without moments, the gap's dE/d ln V was on average 1.0 eV from the measured one and its dE/dP 7 meV per GPa, though a soft crystal's error per GPa can be many times that."}, "notes": ["The remaining notes are on the crystal's structure and ground state.", "The gap in r²SCAN is typically 20 to 30% too narrow, by our tests."], "caution": "The crystal's structure or ground state is in some doubt; see the notes after the results.", "structure": {"cell": {"a": 13.199, "b": 10.184, "c": 6.682, "beta": 91.21}, "sites": [["Sr", "4e", 0, 0.0983, 0.25], ["Sr", "8f", 0.1226, 0.3692, 0.5427], ["Al", "8f", 0.2051, 0.1231, 0.9197], ["P", "8f", 0.1186, 0.3225, 0.0237], ["P", "8f", 0.1608, 0.0789, 0.5789]], "relaxed_in": "r²SCAN", "starting_structure": "a calculated one from the Materials Project"}, "values": {"gap_slope_with_pressure_meV_per_GPa": -35.5, "gap_slope_with_log_volume_eV": 1.96, "least_direct_gap_slope_with_log_volume_eV": 1.96, "hydrostatic_bulk_modulus_GPa": 55.2}, "ground_state": {"method": "r²SCAN", "program": "dft", "energy_above_hull_meV_per_atom": 0, "band_gap_eV": 1.63, "magnetic_order": "none"}, "notes_on_the_results": {"notes": ["With 2% less and more volume (steps of 0.02 in ln V), and the shape and atoms relaxed, the pressure changes by +1.15 and −1.06 GPa, which is a bulk modulus of 55.2 GPa. Each 1% of volume changes a by 0.30%, b by 0.27% and c by 0.43%, and the angles too.", "The r²SCAN gap changes by −40 meV when squeezed and by +39 meV when stretched, so dE/d ln V is 1.96 eV and dE/dP is −35.5 meV per GPa.", "The gap stays direct, so the least direct gap has nearly the same slope.", "The remaining notes are on the crystal's structure and ground state.", "Learned potentials relaxed some other structures of this formula and put them higher, and DFT didn't calculate them, so one may still be lower."]}, "run_times": {"this_property": ["r²SCAN relaxation in a fixed cell, 9 runs (18 atoms, 90 k-points): from 15 s (3 steps) to 18 s (4 steps) on 16 vCPUs (AMD EPYC), summing to 2.5 min.", "r²SCAN single point with band energies, 3 runs (18 atoms, 24 k-points, bands at 29 k-points): 6 to 9 s each on 16 vCPUs (AMD EPYC), summing to 22 s.", "Together these used 45 vCPU-minutes."]}}